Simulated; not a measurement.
{"film": "amorphous In–Zn oxide (In:Zn = 2:1)", "defect": "one N in place of an O", "series": "N atoms in place of O in amorphous In–Zn oxide (In:Zn = 2:1), from site to site", "method": "Plane-wave PAW DFT in our DFT code, at the one k-point (¼, ¼, ¼) and at the film's own fixed lattice. r²SCAN found the structures, with the middle of a smooth cutoff at 330 eV in the searches and then at 540 eV. HSE06, DD-PBE0 and HISS are single points at those structures, at 510 eV. DD-PBE0 has 1/ε∞ = 0.246 of exact exchange, by the film's calculated ε∞, and HISS is a double range-separated hybrid. An even number of electrons was relaxed without spin, and then tested for a lower magnetic state in r²SCAN, but not in the hybrids. \"HSE06, relaxed\" is no single point, but has each structure converged again in HSE06. At each charge DFT relaxed starting structures about the site. Where a first round of those gave a form of the wanted sort, with an even number of electrons, a learned potential proposed more. The lowest form of that sort was taken, which needn't be the lowest in the cell. Where hops were searched, it then settled, step by step, into any lower minimum that it reaches with its charge kept, either over less than 0.2 eV or, if that minimum is no hop away, by a way no higher than its lowest hop. The film wasn't annealed about it. At −1 it's the ion N³⁻ at the chosen O's site, or within 2.5 Å of it. At 0 that N has one hole, and at +1 it's bonded to a neighbouring O, wherever the two then lie. A lone N with two holes, or one that is bonded to several O, wasn't searched. A single hole counts as trapped if two atoms have at least 0.45 of its spin in r²SCAN, by Hirshfeld's moments. r²SCAN tends to spread a hole, and to distort the film too little about it. It may find none where a hybrid would, and the hybrids' single points may bind one too weakly. That, or a missed form, would make the correlation energy U too low. A formation energy has the Fermi level at the same method's conduction edge, counts N from ½N₂ and O from ½O₂ at rest, and has Kumagai and Oba's correction for a charge's images. A level (q/q′) is the Fermi level at which those charges' lowest forms tie. Unless they say otherwise, levels are counted from the same method's conduction edge in the perfect cell, with its atoms at rest, so a positive one is in the band. The valence edge is that cell's highest filled level, and a level under it means that the holes would rather be in the band. Two charges' forms may lie at different places, and what is calculated from both then includes the energy of that move. The edges are from a 2×2×2 mesh through Γ. Electrons that spread over more than a quarter of the atoms are the band's, and give no value. Atoms' charges and spins, lengths and harmonic wavenumbers are r²SCAN's, the last with all but the defect's own atoms held. A free energy adds the ideal gases, those atoms' modes and an O₂'s spin states, less the chosen O's three modes for each O of the film that those atoms include or replace, and no other change in the film's vibrations or edges. To see whether the glass itself had relaxed, each of r²SCAN's forms was undone and relaxed, which can miss a gain. A form one hop away wasn't, and may include one. It's the end of a hop that was recorded, and others may end lower. In, Ga and Zn count as bonded to O, F or N within 2.65, 2.35 and 2.5 Å, and to Cl within 0.35 more. Two anions are bonded within 2.1 Å, or 2.3 with Cl. A metal's count of O leaves out an added O₂. Its bond to O is broken or made if it passes that length by 0.15 Å on both sides. Coordinates are in Å from the middle of the defect's anions, or from the O that has most of a lone hole, as are a form's distances to the chosen site and to other forms. The film's change leaves out any atom that is added or taken out, with its bonds.", "film's_making": "The film is modelled by 8 cubic, periodic and stoichiometric cells of 168 atoms, with no surface and no hydrogen of their own. A learned potential cooled each from a melt, at 30 K/ps from 1,900 to 700 K, at no pressure. Most compositions were cooled more slowly, but those like this one then tend to crystallise. r²SCAN relaxed the cells to zero pressure, though a cube keeps a shear stress of about 1 GPa, and aged them: it put a vacancy (neutral, and +2) or a proton at each O, or a hydride beside each metal atom, relaxed, undid that and relaxed again, and kept any form that was over 0.04 eV lower with no O–O or metal–metal bond. A wider search can still find lower ones. A sputtered or ALD film isn't made so, and its structure may differ.", "known_errors": "At 30 sites of ten such defects in three compositions, r²SCAN's search was repeated with up to twice the starts and other random shakes. Of their 55 forms, 51 kept their energy within 0.05 eV. The other four differed by 0.3 to 0.5 eV (20 to 35% of r²SCAN's mean gap), two each way, so a search can miss a lower form. In cells four times as large, relaxed again in r²SCAN at the lower cutoff and with no new search, 55 formation energies moved by 0.13 eV, and 39 levels by 0.12 (root mean squares; both about 9% of that gap). Those of charged added O, of two holes and of two trapped electrons moved by up to 0.5. At the same structures, 16 r²SCAN levels differed in VASP by 0.04 eV, and 47 formation energies by 0.08 (root mean squares; 3 and 6% of that gap). From each method's conduction edge, 27 two-electron levels of added O, and of N, F or Cl in an O's place, lay on average 0.60 eV higher in r²SCAN than in the RPA with G₀W₀'s edge, and 0.42 higher in HSE06 (20 and 14% of G₀W₀'s gap). DD-PBE0's and HISS's differed from the RPA's by 2 and 4% of it (root mean squares).", "lab_check": "No energy or level of this defect in an amorphous film was compared with a measurement, so those and their trends with composition are unchecked. In crystals, the enthalpies of making Zn₃N₂, GaN and InN from their metals' oxides and N₂, with O₂ given off, were compared with measured ones, at 298 K and with r²SCAN's harmonic modes. HSE06's were 8% too low (0.39 eV for each N; a root mean square), which misses our bar of 0.2 eV, DD-PBE0's 8%, r²SCAN's 6% and HISS's 3%. HSE06's changes between metals were off by 22% of the measured changes, within our bar of 50%. In crystalline ZnO, the (0/−1) level's depth under the conduction edge was compared with a measured optical threshold. HSE06's was 45% too shallow (0.95 eV), which misses our bar of 0.3 eV, r²SCAN's 72%, DD-PBE0's 30% and HISS's 27%, though a threshold can overstate a level's depth. There HSE06 puts most of the neutral form's hole on N, as is observed. The level's change between oxides is unchecked. HSE06's gap of amorphous InGaZnO₄ is 21% under measured ones, and DD-PBE0's and HISS's are 8 to 9% over.", "cell": {"atoms": "In48 Zn24 O96", "side_Å": 12.98, "film's_density_g/cm³": 6.48}, "site": "cell 5, site 141 (In2Zn2), an O that was chosen at random, apart from its cell's others, though its defect then led to a lower form of the cell", "that_O_in_the_perfect_film": {"its_metals_(and_how_many_O_each_has)": "Zn at 1.94 Å (4 O), Zn at 2.03 Å (4 O), In at 2.19 Å (5 O), In at 2.20 Å (6 O)", "Bader_charge_e": -1.28, "electron's_potential_energy_over_the_mean_at_O_eV": -0.11, "atoms_within_3.5_Å_of_it_xyz": "O 0.00 0.00 0.00; Zn -0.60 0.17 -1.84; Zn 1.61 -1.11 -0.55; In -1.05 -1.32 1.39; In 0.64 1.30 1.65; O -1.79 -1.41 -1.69; O 1.74 -1.98 1.21; O 0.02 -0.36 2.91; O 2.64 0.86 1.26; O -1.56 1.89 1.90; O 2.69 0.04 -1.63; O -3.01 -0.75 0.94; O 0.92 -2.95 -1.39; O 0.78 3.23 0.89; O -1.79 1.57 -2.52; O -0.97 -3.28 0.60"}, "cell's_gap_eV": {"r²SCAN": 0.84, "HSE06": 1.9, "DD-PBE0": 2.54, "HISS": 2.78, "HSE06, relaxed": 1.95}, "calculated_static_permittivity_in_the_correction": 14.2, "charges": [{"charge": "+1", "starting_structures": "43, of which 3 shared their charge with a band, or had no bond to hold it", "it_is": "N bonded to an O", "bonds": ["O–N at 1.526 Å"], "its_anions": [{"atom": "O", "its_metals_(and_how_many_O_each_has)": "In at 2.21 Å (5 O), In at 2.26 Å (6 O)", "Bader_charge_e": -0.89}, {"atom": "N", "its_metals_(and_how_many_O_each_has)": "Zn at 2.01 Å (3 O), In at 2.21 Å (4 O), In at 2.31 Å (5 O)", "Bader_charge_e": -0.84}], "from_the_chosen_site_Å": 1.58, "film's_change": {"furthest_move": "O by 3.23 Å", "move_over_0.5_Å": "8 O, 2 In and 1 Zn", "bonds_broken": "9 In–O and 3 Zn–O", "bonds_made": "9 In–O and 1 Zn–O"}, "atoms_within_3.5_Å_xyz": "O -0.51 0.56 -0.07; N 0.51 -0.56 0.07; Zn 0.40 -0.98 -1.89; In 1.87 0.02 1.71; In -2.37 0.10 1.04; In -0.31 2.46 1.15; In -0.11 -2.43 1.28; O -1.04 0.73 2.58; O -0.83 0.25 -2.79; O 1.84 2.01 1.16; O -2.22 -2.00 0.98; O -0.78 -2.60 -1.72; In -0.63 2.27 -2.33; O 1.05 -1.60 2.88", "its_own_atoms'_wavenumbers_cm⁻¹": [713, 575, 460, 387, 332, 262], "highest_filled_Kohn–Sham_level,_where_it's_over_the_valence_edge_and_lies_at_the_defect,_from_the_conduction_edge_eV": {"r²SCAN": -0.66, "HSE06": -1.53, "DD-PBE0": -2.18, "HISS": -2.35, "HSE06, relaxed": -1.49}, "formation_energy_eV": {"r²SCAN": 4.85, "HSE06": 5.2, "DD-PBE0": 5.48, "HISS": 6.0, "HSE06, relaxed": 5.25}, "of_which_the_images'_correction_in_r²SCAN_eV": 0.05, "to_add_for_a_free_energy_eV": {"against": "1 bar of N₂ and 0.2 bar of O₂"}}, {"charge": "0", "starting_structures": "10, of which 2 shared their charge with a band, or had no bond to hold it", "its_anions": [{"atom": "N", "its_metals_(and_how_many_O_each_has)": "Zn at 1.94 Å (3 O), Zn at 2.11 Å (3 O), In at 2.20 Å (4 O), In at 2.21 Å (5 O)", "Bader_charge_e": -1.19, "spin": 0.64}], "atoms_with_at_least_0.1_of_the_hole's_spin": [{"atom": "N", "its_metals_(and_how_many_O_each_has)": "Zn at 1.94 Å (3 O), Zn at 2.11 Å (3 O), In at 2.20 Å (4 O), In at 2.21 Å (5 O)", "Bader_charge_e": -1.19, "spin": 0.64, "is_the_defect's_own_atom": true}], "from_the_chosen_site_Å": 0.02, "film's_change": {"furthest_move": "Zn by 0.10 Å"}, "atoms_within_3.5_Å_xyz": "N 0.00 0.00 0.00; Zn -0.53 0.13 -1.87; Zn 1.62 -1.20 -0.63; In -1.01 -1.36 1.40; In 0.64 1.30 1.67; O 1.73 -1.97 1.15; O -1.78 -1.44 -1.71; O 0.04 -0.39 2.97; O 2.65 0.87 1.29; O -1.59 1.88 1.92; O 2.67 0.03 -1.63; O -3.00 -0.80 0.95; O -1.77 1.52 -2.53; O 0.92 -2.99 -1.42; O 0.78 3.25 0.98", "formation_energy_eV": {"r²SCAN": 4.64, "HSE06": 4.8, "DD-PBE0": 4.81, "HISS": 4.95}}, {"charge": "−1", "starting_structures": "25", "it_is": "a nitride ion", "its_anions": [{"atom": "N", "its_metals_(and_how_many_O_each_has)": "Zn at 1.90 Å (3 O), Zn at 1.96 Å (3 O), In at 2.13 Å (5 O), In at 2.15 Å (4 O)", "Bader_charge_e": -1.51}], "from_the_chosen_site_Å": 0.06, "film's_change": {"furthest_move": "O by 0.83 Å", "move_over_0.5_Å": "3 O", "bonds_broken": "1 In–O", "bonds_made": "1 In–O"}, "atoms_within_3.5_Å_xyz": "N 0.00 0.00 0.00; Zn -0.64 0.16 -1.78; Zn 1.52 -1.10 -0.57; In 0.65 1.26 1.58; In -1.06 -1.29 1.34; O -1.83 -1.47 -1.72; O 0.08 -0.41 2.94; O 1.90 -1.97 1.18; O -1.56 1.86 2.02; O 2.80 -0.01 -1.57; O -3.09 -0.81 0.96; O 2.76 1.31 1.42; O 0.94 -3.00 -1.43; O -0.96 -3.31 0.58; O -1.74 1.56 -2.60", "its_own_atoms'_wavenumbers_cm⁻¹": [689, 498, 488], "highest_filled_Kohn–Sham_level,_where_it's_over_the_valence_edge_and_lies_at_the_defect,_from_the_conduction_edge_eV": {"r²SCAN": -0.29, "HSE06": -1.19, "DD-PBE0": -1.84, "HISS": -1.96, "HSE06, relaxed": -1.27}, "formation_energy_eV": {"r²SCAN": 4.44, "HSE06": 4.25, "DD-PBE0": 3.97, "HISS": 4.07, "HSE06, relaxed": 4.23}, "of_which_the_images'_correction_in_r²SCAN_eV": 0.09, "to_add_for_a_free_energy_eV": {"against": "1 bar of N₂ and 0.2 bar of O₂", "100 °C": -0.05}}], "between_the_charges'_forms_in_r²SCAN_Å": {"+1 and 0": 1.6, "+1 and −1": 1.5, "0 and −1": 0.0}, "levels_from_the_conduction_edge_eV": {"(+1/−1)": {"r²SCAN": -0.2, "HSE06": -0.47, "DD-PBE0": -0.75, "HISS": -0.96, "HSE06, relaxed": -0.51}, "(+1/0)": {"r²SCAN": -0.21, "HSE06": -0.39, "DD-PBE0": -0.67, "HISS": -1.04}, "(0/−1)": {"r²SCAN": -0.2, "HSE06": -0.55, "DD-PBE0": -0.84, "HISS": -0.89}}, "those_levels_over_the_valence_edge_eV": {"(+1/−1)": {"r²SCAN": 0.64, "HSE06": 1.42, "DD-PBE0": 1.79, "HISS": 1.81, "HSE06, relaxed": 1.44}, "(+1/0)": {"r²SCAN": 0.63, "HSE06": 1.5, "DD-PBE0": 1.88, "HISS": 1.73}, "(0/−1)": {"r²SCAN": 0.64, "HSE06": 1.34, "DD-PBE0": 1.71, "HISS": 1.89}}, "correlation_energy_U,_the_second_electron's_level_less_the_first's_eV": {"r²SCAN": 0.01, "HSE06": -0.16, "DD-PBE0": -0.17, "HISS": 0.16}, "stablest_of_these_charges_at_the_conduction_edge,_before_any_hop": {"r²SCAN": "−1", "HSE06": "−1", "DD-PBE0": "−1", "HISS": "−1", "HSE06, relaxed": "−1"}, "those_methods_agree_on_it": true, "notes": ["Adding this defect and undoing it lowered the cell by 0.11 eV in r²SCAN, so the search began again from the lower cell, in which the chosen O may have moved, and all values are counted from that.", "At charge +1, a lower form was kept from the search before that. Its film's change may include the difference between the two cells.", "At charge 0, relaxing in HSE06 led to another structure, with a move of 0.9 Å, so that has no value.", "At charge −1, in r²SCAN, the highest filled level lies over the conduction edge or within 0.3 eV of it, so in a larger cell the band may take its electrons.", "HSE06's relaxation of the perfect film moved an atom by 0.8 Å, so its formation energies may include a change of the film's own."], "note_on_the_runs": "A run of rough relaxations has up to four, with the time of all and the steps of the longest.", "run_times": ["rough r²SCAN relaxations of a search, in our DFT code, 71 runs (168 atoms): 60 to 1,872 s each on 4 vCPUs (AMD EPYC, Intel Xeon).", "relaxations with a learned potential, and not DFT, 4 runs (168 atoms): 6 to 7 s each on one shared H100.", "r²SCAN relaxation and single point, in our DFT code, 6 runs (168 atoms): 171 to 345 s each on 8 vCPUs (AMD EPYC, AMD EPYC 9755).", "single points in HSE06, DD-PBE0, HISS, with the search for lower states, in our DFT code, 4 runs (168 atoms): 42 to 129 s each on one H100.", "HSE06 relaxation and single point, in our DFT code, 4 runs (168 atoms): 24 to 59 s each on one H100.", "r²SCAN force constants by finite differences, in our DFT code, 3 runs (168 atoms): 211 to 333 s each on 8 vCPUs (AMD EPYC).", "the molecule N₂ in each method, with its modes, in our DFT code (2 atoms): 221 s on 8 vCPUs (AMD EPYC 9755).", "the molecule O₂ in each method, in our DFT code (2 atoms): 246 s on 8 vCPUs (AMD EPYC).", "single points in r²SCAN, HSE06, DD-PBE0, HISS, with the search for lower states, in our DFT code (168 atoms): 146 s on one H100.", "single points in HSE06, with the search for lower states, in our DFT code (168 atoms): 46 s on one H100."]}